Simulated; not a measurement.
{"formula": "Cu2CoSnS4", "space_group": "I-42m", "property": "electric field gradients and quadrupole couplings", "method": {"name": "r²SCAN", "program": "dft", "known_error": "In our tests on 74 crystals, none a known magnet or with a U, 83 quadrupole couplings lay typically 10% from the measured ones, but small ones can be far off, and in four salts with nearly degenerate d orbitals Fe's Mössbauer splittings were mostly 1.6 to 3 times too large."}, "notes": ["The gradients are for atoms at rest. Vzz is the tensor's principal value of largest size. A coupling is the size of eQVzz/h, for the isotope's tabulated quadrupole moment Q (Stone, IAEA, INDC(NDS)-0833, 2021).", "Spin–orbit coupling is left out, which can move the gradients at and beside Sn. In our tests it moved some heavy elements' by next to nothing, and Bi's in Bi₂Se₃ by over half.", "The gradients are those of the magnetic state, whose order, uneven filling of the orbitals or slight distortion can give a site a gradient or an asymmetry that the structure's symmetry forbids. Where it makes a site's atoms differ, the largest is given. An NQR line leaves out the hyperfine field of that order, which would split it.", "The remaining notes are on the crystal's structure and ground state.", "r²SCAN can choose the wrong magnetic order, or give one to a crystal that really has none."], "caution": "The crystal's structure or ground state is in some doubt; see the notes after the results.", "values": {"sites": {"Cu": {"Vzz_1e21_V_per_m2": -1.05, "asymmetry": 0.1, "Vzz_axis": "along c", "isotope": "63Cu", "quadrupole_coupling_size_MHz": 5.58, "highest_NQR_line_MHz": 2.79}, "Co": {"Vzz_1e21_V_per_m2": 1.59, "asymmetry": 0.04, "isotope": "59Co", "quadrupole_coupling_size_MHz": 16.1, "highest_NQR_line_MHz": 3.46}, "Sn": {"Vzz_1e21_V_per_m2": 1.71, "asymmetry": 0.06}, "S": {"Vzz_1e21_V_per_m2": 11.0, "asymmetry": 0.17, "isotope": "33S", "quadrupole_coupling_size_MHz": 18.4, "highest_NQR_line_MHz": 9.24}}}, "structure": {"cell": {"a": 5.381, "c": 10.713}, "sites": [["Cu", "4d", 0, 0.5, 0.25], ["Co", "2a", 0, 0, 0], ["Sn", "2b", 0, 0, 0.5], ["S", "8i", 0.237, 0.237, 0.1315]], "relaxed_in": "r²SCAN", "starting_structure": "a measured one from the Crystallography Open Database"}, "ground_state": {"method": "r²SCAN", "program": "dft", "energy_above_hull_meV_per_atom": 0, "magnetic_order": "antiferromagnetic"}, "notes_on_the_results": {"notes": ["By Löwdin's projections, Cu's d orbitals hold 9.77 electrons, and dxy + dx²−y² − (dxz + dyz)/2 − dz² is −0.03, with z along the axis of Vzz. These counts move charge from anions to cations, so they compare only between sites with like neighbours, and to about 0.03 electron. A positive imbalance makes Vzz more positive, but uneven p orbitals, which aren't counted, often outweigh it.", "The remaining notes are on the crystal's structure and ground state.", "Without a U, the gap in r²SCAN of a compound with moments on an open d shell can be several times too narrow."]}, "run_times": {"this_property": ["r²SCAN single point with electric field gradients (16 atoms, 128 k-points, spin-polarised): 74 s on 16 vCPUs (AMD EPYC).", "r²SCAN single point (16 atoms, 128 k-points, spin-polarised): 45 s on 16 vCPUs (AMD EPYC).", "Together these used 32 vCPU-minutes."]}}